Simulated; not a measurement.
{"formula": "PrRu2B2", "space_group": "Fddd", "property": "plasma frequency and Fermi velocity", "method": {"name": "r²SCAN", "program": "Our DFT code and BoltzTraP2 26.3.1", "known_error": "In our tests on 28 metals, its plasma frequencies missed the measured ones by 13% in the median and were mostly too high, most of all in the magnets Fe and FeSn, at 1.7 and 2.6 times the measured."}, "notes": ["BoltzTraP2 interpolated the bands from 636 irreducible k-points. The sums over the Fermi surface are at 300 K, without spin–orbit coupling. The plasma frequency is Drude's, unscreened. All electrons are taken to have one mean free path λ, which isn't calculated. Correlations that make electrons heavier are left out.", "The remaining notes are on the crystal's structure and ground state.", "Pr is calculated as trivalent, with its 4f electrons held in the core, so their moment and levels are left out. Its PAW file is pslibrary's, regenerated with an added f projector that was set by agreement with VASP."], "values": {"plasma_frequency_eV": 2.84, "rms_fermi_velocity_1e5_m_per_s": 3.33, "resistivity_times_mean_free_path_1e-16_ohm_m2": 23.0, "lowest_plasma_frequency_eV": 2.12, "highest_plasma_frequency_eV": 3.19, "resistivity_times_mean_free_path_along_best_axis_1e-16_ohm_m2": 20.1, "resistivity_times_mean_free_path_along_worst_axis_1e-16_ohm_m2": 31.3}, "structure": {"origin_choice": 2, "cell": {"a": 6.499, "b": 9.167, "c": 10.031}, "sites": [["Pr", "8a", 0.125, 0.125, 0.125], ["Ru", "16g", 0.125, 0.125, 0.4886], ["B", "16f", 0.125, 0.4444, 0.125]], "relaxed_in": "r²SCAN", "starting_structure": "a calculated one from the Materials Project"}, "ground_state": {"method": "r²SCAN", "program": "our DFT code", "energy_above_hull_meV_per_atom": 0, "magnetic_order_without_4f_moments": "none"}, "notes_on_the_results": {"notes": ["The plasma frequency is 3.19 eV along b, 3.09 along c and 2.12 along a, with a root mean square of 2.84. On their own k-mesh, these sums have 0.42 states per eV and atom at the Fermi level.", "The resistivity times λ is 20.1 × 10⁻¹⁶ Ω m² along c, 20.6 along b and 31.3 along a, with a harmonic mean of 23.0."]}, "run_times": {"this_property": ["Our DFT code, r²SCAN single point with band energies, 5 runs (10 atoms, 7×7×7 k-mesh): from 7 s (bands at 99 k-points) to 24 s (bands at 240 k-points) on 16 vCPUs (AMD EPYC), summing to 73 s.", "BoltzTraP2, band interpolation and Boltzmann transport, 3 runs (10 atoms, 7 bands): from 4 s (240 irreducible k-points) to 5 s (636 irreducible k-points) on 4 vCPUs (Intel Xeon), summing to 14 s.", "Together these used 20 vCPU-minutes."]}}